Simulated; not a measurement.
{"formula": "Pt2NiGe", "space_group": "Fmmm", "property": "surface energy and work function", "of": {"face": "(1 1 1)", "termination": "Ni, with PtGe at 0.20 Å beneath it as cut"}, "method": {"name": "r²SCAN on a slab", "program": "dft", "known_error": "In our r²SCAN tests, work functions were 0.2 eV too low on average and up to 0.7 (37 faces of 16 crystals), and five elements' mean surface energies within 21% of measurement; compounds' are untested."}, "notes": ["The slab has no spin, so any moment that Ni would take up at the face is left out.", "The surface stress is rough: in our test on one face of a metal, it went from 0.8 to 1.9 N/m with the mesh and the thickness.", "The cut breaks 15.9 Pt–Ge (2.66 to 2.89 Å), 15.9 Pt–Ni (2.70 to 2.72 Å), 7.9 Ni–Ge (2.38 Å) and 7.9 Pt–Pt (2.77 Å) bonds per nm², for the two new faces together.", "The slab is bare and stoichiometric. A learned potential (PET-OMat) chose its cut and starting positions, from which r²SCAN relaxed it. A reconstruction may have been missed, and no other thickness was tried.", "The values leave out spin–orbit coupling."], "values": {"surface_energy_J_per_m2": 1.47, "work_function_eV": 5.08, "tensile_surface_stress_averaged_over_directions_N_per_m": 4.0, "outer_atoms_move_out_from_slab_middle_A": {"Ni": -0.15}}, "structure": {"cell": {"a": 7.366, "b": 7.679, "c": 7.848}, "sites": [["Pt", "8f", 0.25, 0.25, 0.25], ["Pt", "8g", 0.1964, 0, 0], ["Ni", "8h", 0, 0.3025, 0], ["Ge", "8i", 0, 0, 0.2661]], "relaxed_in": "r²SCAN", "starting_structure": "a calculated one from the Materials Project", "slab": {"atoms": 24, "thickness_A": 13.2, "surface_cell": {"a": 5.32, "b": 5.38, "gamma": 118.3}}}, "ground_state": {"method": "r²SCAN", "program": "dft", "energy_above_hull_meV_per_atom": 16, "magnetic_order": "none"}, "notes_on_the_results": {"notes": ["Another cut of this face gives 1.53 J/m²."]}, "run_times": {"this_property": ["The learned potential PET-OMat, first guess at the structure, which DFT may not use (8 atoms): 12 s on 4 vCPUs (AMD EPYC).", "The learned potential PET-OMat, screening and relaxations of candidate slabs, 3 runs (at most 112 atoms): from 44 s (1 face) to 3.0 min (12 faces) on 16 vCPUs, summing to 4.6 min.", "r²SCAN relaxation in a fixed cell, 6 runs (cell with vacuum): from 23 s (24 atoms, 49 k-points, 4 steps) to 45 s (48 atoms, 25 k-points, 5 steps) on 16 vCPUs, summing to 3.6 min.", "r²SCAN single point, 3 runs: from 97 s (8 atoms, 1,815 k-points) to 2.8 min (24 atoms, 121 k-points, cell with vacuum) on 4 vCPUs (AMD EPYC), summing to 6.6 min.", "r²SCAN single point, 8 runs: from 22 s (8 atoms, 2,057 k-points) to 89 s (48 atoms, 64 k-points, cell with vacuum) on 16 vCPUs (AMD EPYC), summing to 5.6 min.", "Together these used 4.1 vCPU-hours.", "These runs were for 6 cuts of its faces together."]}}